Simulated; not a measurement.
{"formula": "CeCr(PO4)2", "space_group": "P-3", "property": "band gap and magnetic moments under pressure", "method": {"name": "r²SCAN+U (U = 1 eV on Ce and 1 eV on Cr), from cells of slightly less and more volume with the shape and atoms relaxed, at 0 K", "program": "dft", "known_error": "In our tests of r²SCAN on nine mostly stiff crystals without moments, the gap's dE/d ln V was on average 1.0 eV from the measured one and its dE/dP 7 meV per GPa, though a soft crystal's error per GPa can be many times that, and those tests say nothing of a magnet's slopes."}, "notes": ["The remaining notes are on the crystal's structure and ground state.", "In our tests on oxides, the gap in r²SCAN with a U missed measured ones by 0.5 eV on average, and was about as often too wide as too narrow.", "r²SCAN+U can choose the wrong magnetic order, or give one to a crystal that really has none."], "caution": "Some of these results are doubtful; see the notes after them.", "structure": {"cell": {"a": 4.889, "c": 6.862}, "sites": [["Ce", "1a", 0, 0, 0], ["Cr", "1b", 0, 0, 0.5], ["P", "2d", "1/3", "2/3", 0.2496], ["O", "2d", "1/3", "2/3", 0.0262], ["O", "6g", 0.0769, 0.3367, 0.3152]], "relaxed_in": "r²SCAN+U (U = 1 eV on Ce and 1 eV on Cr)", "starting_structure": "a calculated one from the Alexandria database"}, "values": {"gap_slope_with_pressure_meV_per_GPa": -0.3, "gap_slope_with_log_volume_eV": 0.02, "least_direct_gap_slope_with_log_volume_eV": -0.17, "log_moment_slope_with_log_volume": 0.0, "hydrostatic_bulk_modulus_GPa": 63.3}, "ground_state": {"method": "r²SCAN+U", "program": "dft", "energy_above_hull_meV_per_atom": 31, "band_gap_eV": 2.0, "magnetic_order": "ferrimagnetic", "kind_of_order_is_decided_in_this_method": false}, "notes_on_the_results": {"notes": ["With 2% less and more volume (steps of 0.02 in ln V), and the shape and atoms relaxed, in the same magnetic order, the pressure changes by +1.34 and −1.19 GPa, which is a bulk modulus of 63.3 GPa. Each 1% of volume changes a by 0.50% and c by 0.00%.", "The r²SCAN+U gap changes by −1 meV when squeezed and by 0 meV when stretched, so dE/d ln V is 0.02 eV and dE/dP is −0.3 meV per GPa.", "The least direct gap changes by +3 meV when squeezed and by −4 meV when stretched, so its dE/d ln V is −0.17 eV and its dE/dP is 2.7 meV per GPa.", "The integral of the spin density's size, which is 0.35 μB per atom, changes by 0.00% when squeezed and by +0.01% when stretched, so d ln m/d ln V is 0.00. The net moment doesn't change.", "A slope of under 1 eV in the volume is within the method's error, so even its sign is unsure.", "The remaining notes are on the crystal's structure and ground state.", "The magnetic order is undecided, since the lowest states are too close to rank with confidence."]}, "run_times": {"this_property": ["r²SCAN+U relaxation in a fixed cell, 5 runs (12 atoms, 288 k-points, spin-polarised): from 62 s (3 steps) to 1.8 min (5 steps) on 16 vCPUs (Intel Xeon), summing to 7.2 min.", "r²SCAN+U single point with band energies, 3 runs (12 atoms, 288 k-points, spin-polarised): from 22 s to 34 s (both of those: bands at 51 k-points) on 16 vCPUs (Intel Xeon), summing to 82 s.", "Together these used 2.3 vCPU-hours."]}}